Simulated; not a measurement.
{"formula": "Zr4NbZn5", "space_group": "P4/mmm", "property": "Bader charges", "method": {"name": "r²SCAN, with Bader's analysis of the density", "program": "our DFT code", "known_error": "In our tests on over 100 crystals, our DFT code's and VASP's mean charges of an element differed by 0.01 e in the median, and by about 0.3 e at most, in perchlorates, where our DFT code's match a calculation with all the electrons."}, "notes": ["Sites are numbered by element in the order of the structure's list, and are given only where an element's atoms differ by 0.05 e or more.", "A Bader charge is not an oxidation state: in a salt it's usually smaller, and in an alloy it also counts how the atoms share the space.", "Our own script averages the atoms' charges, and gives any maximum of the density on a bond between two like atoms of a non-metal or metalloid to those atoms.", "Electrons between the atoms, as in an electride, count as an atom's unless the density has a maximum there."], "caution": "The crystal's structure or ground state is in some doubt; see the notes after the results.", "structure": {"cell": {"a": 3.362, "c": 15.823}, "sites": [["Zr", "2g", 0, 0, 0.1904], ["Zr", "2g", 0, 0, 0.3964], ["Nb", "1a", 0, 0, 0], ["Zn", "1d", 0.5, 0.5, 0.5], ["Zn", "2h", 0.5, 0.5, 0.0893], ["Zn", "2h", 0.5, 0.5, 0.293]], "relaxed_in": "r²SCAN", "starting_structure": "a calculated one from the Alexandria database"}, "values": {"mean_charges_e": {"Zr": 1.13, "Nb": 0.52, "Zn": -1.01}, "charges_of_unlike_sites_e": {"Zn1": -1.1, "Zn2": -0.85, "Zn3": -1.11}, "mean_basin_volumes_Å3": {"Zr": 16.7, "Nb": 17.4, "Zn": 19.0}}, "ground_state": {"method": "r²SCAN", "program": "our DFT code", "energy_above_hull_meV_per_atom": 70, "magnetic_order": "antiferromagnetic"}, "notes_on_the_results": {"notes": ["The remaining notes are on the crystal's structure and ground state.", "Only some starts reach its moments, and DFT often gives such a metal moments that the real one lacks, so this one's may not be real."]}, "run_times": {"this_property": ["Our DFT code, r²SCAN single point with Bader charges (40 atoms, 256 k-points, spin-polarised): 4.8 min on 16 vCPUs (AMD EPYC)."]}}